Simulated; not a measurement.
{"material": "amorphous C₅₆B₃₀N₁₄ at 2.801 g/cm³", "nominal_atomic_percent": {"B": 30.0, "C": 56.0, "N": 14.0}, "how_its_cells_were_made": "Learned potentials (NEPs) cooled 6 melts of about 100 atoms (starting temperature 4600 to 5300 K) at 10 to 680 K/ps, at the stated density. Of several coolings of each, the amorphous one of lowest energy was annealed by the learned potential PET-MAD. The amorphous ones were 5 from NEP89. VASP, in r²SCAN+rVV10 without spin, then relaxed each glass's atoms at 0 K. Springs hindered gas molecules from forming while it was hot. The density is an input. So fast a quench leaves far more dangling bonds than a real film has, and the composition may really crystallise or unmix.", "remarks": ["Some of these results are doubtful; see the notes after them."], "cell": "Number 2 of 5. One cell's values scatter about the glass's.", "atoms_in_the_cell": {"B": 30, "C": 56, "N": 14}, "structure": {"method": "A learned potential's quench, last relaxed in r²SCAN+rVV10 by our DFT code.", "cubic_cell_side_angstrom": 8.91, "positions_angstrom": {"B": [[4.82, 3.41, 7.75], [2.58, 1.04, 4.37], [6.82, 4.02, 8.78], [2.78, 0.45, 8.76], [8.08, 4.06, 4.58], [4.81, 0.18, 4.73], [8.09, 6.05, 8.14], [8.57, 2.56, 7.86], [7.7, 2.18, 1.06], [3.49, 6.7, 5.58], [5.16, 6.44, 4.3], [3.6, 3.87, 5.34], [6.49, 4.13, 2.46], [0.47, 8.34, 1.68], [6.07, 7.18, 5.72], [3.01, 7.82, 2.27], [7.08, 6.13, 2.89], [6.67, 4.86, 6.5], [0.94, 0.86, 7.24], [5.51, 7.94, 2.22], [7.01, 2.95, 5.45], [3.82, 5.32, 2.1], [2.55, 5.06, 7.57], [0.18, 4.58, 6.37], [2.01, 1.29, 2.17], [3.48, 1.09, 6.76], [4.04, 1.09, 1.98], [5.09, 2.32, 0.75], [4.05, 4.13, 3.25], [1.62, 4.69, 4.01]], "C": [[0.43, 8.84, 4.6], [7.35, 8.03, 5.49], [7.56, 2.11, 2.56], [2.18, 2.32, 3.74], [6.51, 8.09, 8.1], [1.94, 3.89, 1.01], [4.65, 2.17, 6.89], [4.21, 3.65, 0.21], [8.66, 1.92, 3.34], [6.41, 1.21, 2.78], [7.75, 4.74, 3.21], [7.03, 6.09, 0.51], [4.35, 5.34, 5.15], [2.97, 3.03, 0.66], [5.42, 0.15, 7.89], [4.72, 6.47, 8.75], [1.38, 6.85, 7.07], [3.78, 7.21, 8.0], [7.18, 1.53, 6.38], [1.0, 5.97, 0.45], [7.89, 6.7, 1.68], [7.94, 8.1, 1.99], [6.06, 6.98, 8.82], [0.96, 7.04, 5.79], [2.04, 7.17, 4.71], [8.5, 0.95, 4.37], [8.31, 1.1, 7.35], [2.97, 1.58, 0.96], [6.72, 8.88, 1.88], [0.11, 4.76, 2.38], [1.01, 3.72, 2.12], [0.51, 6.89, 8.32], [6.05, 1.03, 4.24], [1.04, 2.41, 2.83], [6.16, 4.82, 1.02], [1.77, 8.6, 4.09], [0.31, 8.31, 0.02], [2.19, 6.14, 3.72], [5.36, 3.26, 3.22], [7.11, 0.82, 0.56], [2.86, 6.52, 7.12], [1.88, 4.98, 0.1], [5.89, 1.35, 8.77], [0.25, 5.95, 1.63], [1.82, 2.96, 6.82], [3.94, 8.73, 7.84], [7.84, 0.03, 8.42], [5.23, 2.04, 2.27], [5.76, 5.68, 5.64], [4.49, 2.51, 5.44], [4.65, 5.14, 0.73], [7.23, 0.59, 5.07], [5.88, 1.39, 7.22], [8.71, 7.78, 5.36], [5.72, 2.55, 4.58], [1.73, 8.65, 2.49]], "N": [[2.06, 1.67, 6.77], [5.81, 6.75, 3.03], [2.7, 3.98, 6.61], [4.21, 8.54, 2.16], [4.71, 7.71, 5.16], [0.59, 3.39, 7.13], [0.49, 4.47, 4.96], [3.79, 1.12, 5.17], [1.39, 0.15, 8.35], [8.0, 5.35, 6.93], [6.09, 4.05, 7.52], [2.94, 6.4, 2.61], [7.96, 3.18, 0.07], [2.76, 3.65, 4.0]]}}, "density": {"method": "It's an input.", "g_per_cm3": 2.8}, "pressure": {"method": "The static pressure at that density, in r²SCAN+rVV10 by our DFT code.", "known_error": "It was within 1.5 GPa of VASP's in 19 films. It depends on the quench, and isn't a prediction of a deposited film's stress.", "gpa": 8.2}, "thermal_conductivity": {"method": "Calculated by the harmonic theory of Allen and Feldman, in r²SCAN+rVV10 without spin, by our plane-wave PAW DFT code. That relaxed the cell's atoms again at its volume, to 0.003 eV/Å, and found its force constants by perturbation theory, at 500 eV and the k-point (¼, ¼, ¼). They were interpolated to 4×4×4 wavevectors. The long-ranged forces of the Born charges are left out in this cell, where the filled and empty levels at that k-point, which may be a defect's, lie within 0.5 eV, and the levels there are smeared by 0.05 eV. A mode's diffusivity sums its couplings to the others by the heat flux, and we gave that sum's delta function a Gaussian's standard deviation of 2.6 meV, which is four spacings of the lower half of the modes. The modes have Bose–Einstein statistics, and the structure is frozen at every temperature. Anharmonicity, the long free paths of sound waves, any electrons' heat and a film's interfaces are left out.", "known_error": "It failed its check, and can read far too low. For 17 films of silicon nitride, silicon and carbon at room temperature, it gave a median 0.7 of the measured value, and 0.4 to 1.0 for eight in ten. It told them apart no better than one constant does. Hydrogenated silicon came out at a third of the measured value, and a bulk diamond-like carbon at under a tenth. Three carbon films read 0.8 to 1.5 at room temperature, and 0.4 to 0.9 at 100 K.", "cautions": ["Some of these results are doubtful; see the notes after them."], "at_300_k_w_per_m_k": 2.0, "along_x_y_and_z_at_300_k_w_per_m_k": [2.34, 2.02, 1.65], "by_temperature_w_per_m_k": {"100 K": 0.461, "150 K": 0.879, "200 K": 1.3, "250 K": 1.68, "300 K": 2.0, "400 K": 2.48, "500 K": 2.79, "600 K": 3.0}, "notes_on_the_results": {"cautions": ["In this cell, halving or doubling the Gaussian changes the value at 100 K by 28%."]}}, "notes_on_the_results": {"remarks": ["1 of the 6 melts ended with crystallites or stacked layers, and is left out."]}, "run_times": ["r²SCAN+rVV10 relaxation, perturbation theory and Allen–Feldman sums in our DFT code (100 atoms): 257 s on 16 vCPUs (AMD EPYC)."]}